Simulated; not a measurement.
{"formula": "LaMgSb2", "space_group": "P4/nmm", "property": "Bader charges", "method": {"name": "r²SCAN+rVV10, with Bader's analysis of the density", "program": "our DFT code", "known_error": "In our tests on over 100 crystals, our DFT code's and VASP's mean charges of an element differed by 0.01 e in the median, and by about 0.3 e at most, in perchlorates, where our DFT code's match a calculation with all the electrons."}, "notes": ["Sites are numbered by element in the order of the structure's list, and are given only where an element's atoms differ by 0.05 e or more.", "A Bader charge is not an oxidation state: in a salt it's usually smaller, and in an alloy it also counts how the atoms share the space.", "Our own script averages the atoms' charges, and gives any maximum of the density on a bond between two like atoms of a non-metal or metalloid to those atoms.", "Electrons between the atoms, as in an electride, count as an atom's unless the density has a maximum there.", "The values leave out spin–orbit coupling.", "The remaining notes are on the crystal's structure and ground state.", "r²SCAN+rVV10 can give a metal moments that are too large, or that the real one lacks, and can choose the wrong order."], "values": {"mean_charges_e": {"La": 1.43, "Mg": 1.52, "Sb": -1.47}, "charges_of_unlike_sites_e": {"Sb1": -0.67, "Sb2": -2.28}, "mean_basin_volumes_Å3": {"La": 24.4, "Mg": 7.4, "Sb": 39.9}}, "structure": {"origin_choice": 2, "cell": {"a": 4.457, "c": 11.234}, "sites": [["La", "2c", 0.25, 0.25, 0.2827], ["Mg", "2a", 0.75, 0.25, 0], ["Sb", "2b", 0.75, 0.25, 0.5], ["Sb", "2c", 0.25, 0.25, 0.8323]], "relaxed_in": "r²SCAN+rVV10", "starting_structure": "a calculated one from the Alexandria database"}, "ground_state": {"method": "r²SCAN+rVV10", "program": "our DFT code", "energy_above_hull_meV_per_atom": 62, "magnetic_order": "ferromagnetic", "kind_of_order_is_decided_in_this_method": false}, "run_times": {"this_property": ["Our DFT code, r²SCAN+rVV10 single point with Bader charges (8 atoms, 384 k-points, spin-polarised): 31 s on 16 vCPUs (AMD EPYC)."]}}